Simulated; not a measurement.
{"material": "amorphous Si₅₁H₃₁N₁₈ at 1.991 g/cm³", "family": "covalent amorphous films", "design": {"base": "Si", "second": "N", "second_percent": 18, "third": "H", "third_percent": 31, "fourth": null, "fourth_percent": 0, "packing": 85}, "nominal_atomic_percent": {"H": 31.0, "N": 18.0, "Si": 51.0}, "method": "One cell of this glass, which learned potentials quenched from the melt and DFT then relaxed. One cell's values scatter about the glass's. Springs hindered gas molecules from forming while it was hot, and where there is Si they also hinder any O from bonding to C or H. The density is an input. So fast a quench leaves far more dangling bonds than a real film has, and the composition may really crystallise or unmix. VASP then calculated the cells in r²SCAN+rVV10 at one k-point, without spin. A cell counts as relaxed if no force is over 0.15 eV/Å. A learned potential proposes how the ions follow a strain or a field, and directions in which it slides are pinned. That can leave one cell's modulus a fifth too high. The moduli are Voigt's averages, an upper bound. Neighbours are counted within 0.4 Å of the sum of their covalent radii but not across four-membered rings, and their means are over the atoms other than hydrogen. The mean bond length averages each kind of bond's median, and leaves out bonds to hydrogen. The formation energy is from the elements' crystals and molecules, whose runs had their own cutoff and k-meshes, with no correction. The electrons' responses are plain r²SCAN's. The spectrum is of independent electrons on a finer mesh, with the empty bands raised by HSE06's shift. The index is at 633 nm, from ε∞ in a finite field, with that spectrum's dispersion. A defect's absorption can pull a cell's index below √ε∞.", "check_against_measurements": {"summary": "Against measurements on deposited films, at their measured densities, this method's mean error, and its root-mean-square error in a change, were: Young's modulus 15% high and 31% (9 cases, and 4 with no value); index 31% high and 76% (10 cases, and 7 with no value); dielectric constant κ 4% low and 23% (13 cases, and 1 with no value). Over amorphous materials of all sorts, they were 1% high and 2% for 50 bond lengths, and 1% high and 13% for 53 coordination numbers. The index did no better than predicting no change. No formation energy or thermal conductivity was compared.", "properties": {"Young's modulus": {"bar": "missed, with an error in a change of 31%, against a bar of 22% and 143% for predicting no change", "least_change_taken_as_resolved": "37%"}, "dielectric constant κ": {"bar": "missed, with an error in a change of 23%, against a bar of 15% and 40% for predicting no change", "least_change_taken_as_resolved": "27%"}, "mean bond length": {"bar": "missed, with an error in a change of 2.7% among films, against a bar of 2% and 22% for predicting no change", "least_change_taken_as_resolved": "4%"}, "mean coordination number": {"bar": "missed, with an error in a change of 13% (15% among films), against a bar of 10% and 69% for predicting no change", "least_change_taken_as_resolved": "17%"}}, "failed": {"refractive index": "an error in a change of 76%, against a bar of 3.5% and 18% for predicting no change"}}, "atoms_in_the_cell": {"H": 39, "N": 23, "Si": 64}, "density_g_per_cm3": 1.991, "youngs_modulus_gpa": 78.391, "mean_coordination": 3.667, "mean_bond_length_angstrom": 2.078, "formation_energy_ev_per_atom": -0.212, "pressure_gpa": -0.844, "bulk_modulus_gpa": 51.75, "shear_modulus_gpa": 31.418, "hse06_gap_between_levels_at_gamma_ev": 0.527, "failures": ["It gave no response to a field. Its ε∞ was very uneven or far too large, as a level in the gap can make it, and is left out."], "structure_from_the_learned_potential": {"cubic_cell_side_angstrom": 12.166, "positions_angstrom": {"H": [[8.418, 1.228, 10.481], [1.793, 0.47, 10.316], [11.43, 11.109, 1.715], [6.116, 0.783, 10.373], [10.425, 1.761, 0.386], [11.166, 9.622, 12.138], [9.034, 8.116, 2.885], [8.64, 0.193, 8.183], [7.841, 6.391, 7.266], [3.872, 7.205, 6.573], [6.909, 8.048, 3.561], [1.3, 8.984, 11.703], [2.868, 1.35, 5.741], [7.633, 4.671, 11.701], [8.304, 2.264, 1.25], [11.803, 5.499, 0.958], [0.777, 1.365, 1.827], [1.658, 3.184, 10.217], [6.918, 0.903, 1.599], [0.167, 11.411, 11.057], [11.947, 4.184, 11.275], [6.98, 6.624, 1.062], [8.923, 8.472, 12.016], [2.031, 8.929, 9.756], [6.301, 2.755, 12.11], [0.43, 1.954, 11.851], [7.661, 4.407, 3.24], [6.273, 6.15, 4.357], [1.344, 6.748, 12.043], [2.806, 11.793, 3.235], [11.327, 0.634, 9.033], [6.098, 4.557, 6.176], [9.8, 6.106, 1.905], [3.952, 6.329, 4.76], [1.999, 0.306, 1.031], [2.633, 8.417, 1.427], [8.221, 9.987, 1.614], [10.067, 11.734, 11.829], [6.179, 2.94, 8.415]], "N": [[4.82, 3.958, 4.076], [2.684, 0.686, 10.743], [4.251, 3.5, 1.401], [12.162, 3.376, 3.296], [5.348, 0.573, 9.744], [3.792, 3.63, 6.767], [5.032, 8.213, 0.38], [5.725, 10.818, 1.465], [2.052, 5.24, 1.905], [2.443, 2.884, 3.371], [6.366, 8.48, 2.818], [3.192, 1.229, 8.255], [10.324, 1.487, 4.101], [4.876, 1.182, 3.166], [1.389, 3.153, 7.075], [4.724, 6.16, 2.263], [3.359, 10.544, 0.155], [5.957, 1.998, 5.679], [4.547, 0.946, 0.43], [3.972, 5.635, 11.825], [5.623, 10.017, 10.669], [0.814, 0.759, 4.341], [4.181, 3.04, 10.628]], "Si": [[10.079, 7.073, 3.012], [9.658, 2.852, 1.05], [2.223, 9.907, 5.558], [3.874, 4.732, 10.302], [5.813, 9.73, 7.509], [11.264, 8.99, 5.869], [1.99, 5.711, 9.074], [5.07, 11.074, 9.369], [7.685, 2.42, 5.869], [0.854, 6.312, 1.205], [11.003, 10.765, 11.214], [1.087, 10.485, 7.559], [8.93, 2.472, 9.827], [11.849, 2.892, 6.9], [4.97, 9.936, 0.142], [8.586, 4.099, 4.376], [5.82, 7.34, 1.646], [9.25, 11.086, 7.703], [4.954, 5.672, 3.892], [6.533, 8.722, 9.818], [4.84, 2.619, 0.051], [7.395, 11.329, 4.371], [8.766, 8.189, 10.557], [3.705, 5.143, 1.291], [4.12, 2.788, 2.995], [4.462, 7.214, 11.242], [6.972, 10.055, 2.416], [7.776, 9.927, 6.285], [9.172, 8.11, 5.962], [2.022, 9.558, 0.692], [1.003, 8.011, 4.799], [3.156, 11.63, 8.019], [5.544, 0.383, 1.715], [10.102, 9.708, 9.377], [7.79, 5.542, 8.496], [7.602, 3.235, 8.096], [11.219, 11.287, 6.483], [11.754, 6.266, 8.605], [11.103, 2.114, 9.034], [5.659, 6.31, 9.274], [1.469, 4.365, 3.318], [0.041, 8.001, 2.676], [3.087, 0.078, 0.095], [9.0, 0.729, 4.924], [5.136, 3.533, 5.719], [2.809, 2.204, 6.93], [0.313, 2.913, 10.735], [1.021, 1.959, 3.142], [10.436, 3.052, 3.271], [11.799, 8.638, 8.156], [0.402, 10.282, 2.199], [4.535, 7.772, 7.783], [11.572, 1.086, 5.282], [9.611, 6.033, 5.093], [9.038, 4.257, 11.385], [2.356, 4.651, 6.983], [2.967, 7.812, 9.506], [5.505, 0.591, 4.726], [1.234, 5.734, 5.266], [4.287, 11.009, 6.038], [9.624, 6.06, 9.923], [3.87, 1.507, 9.802], [11.396, 5.215, 6.44], [1.54, 11.398, 3.915]]}}, "structure_relaxed_by_dft": {"cubic_cell_side_angstrom": 12.166, "positions_angstrom": {"H": [[8.443, 1.177, 10.505], [1.779, 0.503, 10.334], [11.473, 11.089, 1.631], [6.214, 0.918, 10.116], [10.545, 1.788, 0.394], [11.364, 9.559, 12.048], [9.075, 8.285, 3.056], [8.634, 0.194, 8.171], [7.806, 6.232, 7.226], [3.892, 7.249, 6.562], [6.782, 8.077, 3.646], [1.445, 8.835, 11.747], [2.8, 1.341, 5.741], [7.625, 4.633, 11.702], [8.357, 2.18, 1.195], [11.763, 5.411, 1.056], [0.811, 1.399, 1.758], [1.635, 3.213, 10.107], [6.911, 0.951, 1.583], [0.167, 11.459, 10.957], [11.957, 4.195, 11.257], [6.98, 6.595, 1.05], [9.23, 8.41, 12.15], [2.038, 8.962, 9.719], [6.297, 2.755, 12.105], [0.483, 1.96, 11.8], [7.627, 4.407, 3.256], [6.236, 6.184, 4.408], [1.261, 6.629, 12.009], [2.795, 11.79, 3.196], [11.342, 0.642, 8.992], [6.073, 4.575, 6.228], [9.644, 6.276, 1.901], [3.882, 6.335, 4.76], [1.956, 0.243, 1.012], [2.712, 8.435, 1.562], [8.242, 9.966, 1.594], [10.103, 11.613, 11.888], [6.134, 2.878, 8.457]], "N": [[4.799, 3.976, 4.095], [2.692, 0.662, 10.737], [4.238, 3.504, 1.411], [12.154, 3.365, 3.304], [5.334, 0.564, 9.759], [3.745, 3.641, 6.769], [5.055, 8.211, 0.372], [5.759, 10.832, 1.45], [2.044, 5.227, 1.929], [2.435, 2.878, 3.382], [6.365, 8.482, 2.811], [3.158, 1.259, 8.257], [10.318, 1.462, 4.091], [4.887, 1.191, 3.176], [1.346, 3.177, 7.07], [4.723, 6.163, 2.277], [3.396, 10.53, 0.153], [5.926, 2.018, 5.697], [4.515, 0.955, 0.457], [3.961, 5.637, 11.845], [5.683, 10.004, 10.657], [0.779, 0.739, 4.276], [4.152, 3.044, 10.64]], "Si": [[10.05, 7.163, 3.036], [9.692, 2.828, 1.036], [2.21, 9.942, 5.553], [3.839, 4.741, 10.312], [5.785, 9.81, 7.437], [11.246, 8.993, 5.827], [1.988, 5.746, 9.074], [5.118, 11.064, 9.343], [7.65, 2.467, 5.878], [0.817, 6.255, 1.209], [11.057, 10.721, 11.18], [1.084, 10.487, 7.581], [8.921, 2.435, 9.852], [11.809, 2.902, 6.863], [5.015, 9.938, 0.126], [8.571, 4.135, 4.385], [5.832, 7.328, 1.646], [9.241, 11.073, 7.72], [4.921, 5.695, 3.913], [6.688, 8.741, 9.845], [4.831, 2.622, 0.061], [7.406, 11.306, 4.368], [8.829, 8.152, 10.73], [3.695, 5.151, 1.308], [4.117, 2.795, 3.007], [4.489, 7.199, 11.231], [6.995, 10.05, 2.402], [7.807, 9.883, 6.301], [9.18, 8.031, 6.282], [2.105, 9.507, 0.72], [1.008, 8.038, 4.781], [3.15, 11.647, 8.043], [5.551, 0.395, 1.712], [10.059, 9.659, 9.386], [7.756, 5.516, 8.535], [7.556, 3.205, 8.149], [11.255, 11.268, 6.518], [11.719, 6.237, 8.612], [11.081, 2.117, 9.01], [5.668, 6.393, 9.277], [1.462, 4.354, 3.353], [0.038, 7.988, 2.641], [3.078, 0.059, 0.095], [8.796, 0.888, 4.671], [5.103, 3.556, 5.749], [2.758, 2.213, 6.926], [0.315, 2.926, 10.692], [1.019, 1.952, 3.098], [10.429, 3.055, 3.281], [11.744, 8.605, 8.111], [0.424, 10.255, 2.142], [4.567, 7.828, 7.762], [11.568, 1.053, 5.266], [9.603, 6.087, 5.098], [9.034, 4.227, 11.394], [2.317, 4.668, 6.99], [2.999, 7.853, 9.49], [5.491, 0.596, 4.743], [1.228, 5.752, 5.264], [4.263, 11.053, 6.028], [9.625, 6.043, 9.948], [3.862, 1.506, 9.802], [11.374, 5.228, 6.418], [1.523, 11.38, 3.865]]}}, "run_times": ["melt and quenches on learned NEPs in LAMMPS, and an anneal on PET-MAD-S 1.6, 6 runs (126 to 131 atoms): 3,219 to 3,418 s each on 4 vCPUs (Intel Xeon).", "r²SCAN+rVV10 relaxation in VASP, 6 runs (126 to 131 atoms): 584 to 1,334 s each on 16 vCPUs (AMD EPYC, Intel Xeon).", "r²SCAN response to a field in VASP, 4 runs (126 to 131 atoms): 783 to 2,327 s each on 16 vCPUs (AMD EPYC, Intel Xeon).", "r²SCAN+rVV10 force constants in VASP, 4 runs (126 to 131 atoms): 811 to 1,405 s each on 16 vCPUs (AMD EPYC, Intel Xeon).", "r²SCAN+rVV10 elastic constants in VASP, 6 runs (126 to 131 atoms): 827 to 1,881 s each on 16 vCPUs (AMD EPYC, Intel Xeon).", "HSE06 levels in VASP, 4 runs (126 to 131 atoms): 114 to 197 s each on 16 vCPUs (AMD EPYC).", "r²SCAN optical spectrum in VASP, 4 runs (126 to 131 atoms): 450 to 728 s each on 16 vCPUs (AMD EPYC, Intel Xeon).", "r²SCAN response to a field in VASP (again, by damped steps, as the Born charges had missed their sum rule) (126 atoms): 7,366 s on 16 vCPUs (AMD EPYC)."]}